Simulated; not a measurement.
{"formula": "Pd14SnSb", "space_group": "P4/mmm", "property": "relaxed structure and formation energy", "method": {"name": "r²SCAN", "program": "dft", "known_error": "On alloys and other crystals with few anions or none in our tests, it missed measured formation enthalpies by 0.05 eV per atom and volumes by 1.5% on average. Its competing phases and elements may have used any of our builds. Put on one zero, their energies agreed within 0.13 meV per atom in nine of ten, but about one magnetic run in fifty ended in another state."}, "notes": ["A learned potential took the relaxation's first steps, and DFT finished it. No distortion of lower symmetry was looked for, except any that an order of spins or orbitals brings, so the crystal may be unstable against one.", "The values with spin–orbit coupling rest on a further run, with no atom moved. All the others leave it out.", "The hull is built from a list of measured and predicted phases of these elements, in the same method. Most of those were relaxed by a learned potential and then loosely by DFT, which in a few left the potential's cell as it was.", "In our tests the cohesive energies of 22 transition metals missed by 0.4 eV per atom on average, and a compound carries its elements' errors in proportion.", "The states at the Fermi level are averaged over about 0.1 eV.", "A label such as Pd1 counts that element's sites, in the structure's order.", "The formation energy is relative to fcc Pd (ferromagnetic in r²SCAN, unlike the real metal; the moments lower that metal by about 10 meV per Pd atom), grey Sn and rhombohedral Sb.", "Our list of phases has no other structure of this formula, so none was compared.", "r²SCAN puts grey tin, the reference for Sn, about 0.1 eV per atom too far below white tin, the metal (against the real difference in Mehl et al., arXiv:2010.07168). So a metal's formation energy can be about 0.1 eV too high for each Sn atom, as our fit to measured intermetallics also finds, with a wide scatter. That changes its energy above the hull only where elemental Sn is a competing phase."], "structure": {"cell": {"a": 5.705, "c": 7.611}, "sites": [["Pd", "1a", 0, 0, 0], ["Pd", "1c", 0.5, 0.5, 0], ["Pd", "2e", 0, 0.5, 0.5], ["Pd", "2f", 0, 0.5, 0], ["Pd", "8r", 0.2503, 0.2503, 0.2501], ["Sn", "1b", 0, 0, 0.5], ["Sb", "1d", 0.5, 0.5, 0.5]], "relaxed_in": "r²SCAN", "before_relaxation": {"source": "a calculated one from the Alexandria database", "space_group": "P4/mmm", "cell": {"a": 5.773, "c": 7.655}, "sites": [["Pd", "1a", 0, 0, 0], ["Pd", "1c", 0.5, 0.5, 0], ["Pd", "2e", 0, 0.5, 0.5], ["Pd", "2f", 0, 0.5, 0], ["Pd", "8r", 0.2505, 0.2505, 0.2504], ["Sn", "1b", 0, 0, 0.5], ["Sb", "1d", 0.5, 0.5, 0.5]]}}, "values": {"formation_energy_eV_per_atom": -0.235, "energy_above_hull_meV_per_atom": 22, "cohesive_energy_eV_per_atom": 4.19, "band_gap_eV": 0.0, "states_at_fermi_level_per_eV_per_atom": 0.77, "unenhanced_sommerfeld_coefficient_mJ_per_K2_per_mol_of_atoms": 1.82, "density_g_per_cm3": 11.6, "volume_Å3_per_atom": 15.48, "magnetic_order": "none", "formation_energy_with_spin_orbit_eV_per_atom": -0.232, "band_gap_with_spin_orbit_eV": 0.0, "states_at_fermi_level_with_spin_orbit_per_eV_per_atom": 0.77, "dimensions_of_bonding": 3, "is_polar": false, "nearest_neighbours_Å": {"Pd–Pd": 2.77, "Pd–Sb": 2.77, "Pd–Sn": 2.77}, "neighbours": {"Pd1, Pd2 and Pd4": "12 Pd at 2.77 to 2.85 Å [cuboctahedron]", "Pd3": "8 Pd at 2.77 Å, 2 Sn at 2.85 Å and 2 Sb at 2.85 Å [cuboctahedron]", "Pd5": "1 Sb at 2.77 Å, 10 Pd at 2.77 to 2.86 Å and 1 Sn at 2.77 Å [cuboctahedron]", "Sn": "12 Pd (8 at 2.77 and 4 at 2.85 Å) [cuboctahedron]", "Sb": "12 Pd (8 at 2.77 and 4 at 2.85 Å) [cuboctahedron]"}, "lowest_mixture_of_other_formulas": [{"formula": "Pd13Sb2", "space_group": "P-1", "share_of_atoms": 0.469, "formation_energy_eV_per_atom": -0.256, "structure_is_by_analogy": true}, {"formula": "Pd13Sn2", "space_group": "P-1", "share_of_atoms": 0.469, "formation_energy_eV_per_atom": -0.291, "structure_is_from": "OQMD"}, {"formula": "Pd", "share_of_atoms": 0.062}], "energy_above_that_mixture_meV_per_atom": 22}, "notes_on_the_results": {"notes": ["The relaxed crystal is itself among the listed phases, one from Alexandria.", "No lower state came from starting with parallel or opposed spins."]}, "run_times": {"relaxation_and_ground_state": ["The learned potential PET-MAD, first guess at the structure, which DFT may not use (16 atoms): 21 s on 4 vCPUs (AMD EPYC).", "r²SCAN single point, 11 runs: from 10 s (16 atoms, 144 k-points, light settings) to 2.0 min (32 atoms, 72 k-points, spin-polarised, light settings) on 4 vCPUs, summing to 6.9 min.", "r²SCAN single point (32 atoms, 75 k-points, spin-polarised, light settings): 14 s on 16 vCPUs (AMD EPYC 9R45).", "r²SCAN relaxation (16 atoms, 150 k-points, 5 steps): 42 s on 4 vCPUs (Intel Xeon Platinum 8259CL).", "r²SCAN single point with band energies (16 atoms, 245 k-points, bands at 90 k-points): 45 s on 4 vCPUs (Intel Xeon 6975P-C).", "r²SCAN single point with density of states (16 atoms, 72 k-points, 576-point k-mesh for the density of states): 54 s on 4 vCPUs (Intel Xeon Platinum 8375C).", "r²SCAN+SOC single point with density of states (16 atoms, 72 k-points, 576-point k-mesh for the density of states): 30 s on 16 vCPUs (AMD EPYC).", "Together these used 50 vCPU-minutes."]}}